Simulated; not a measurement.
{"formula": "V3SBr7", "space_group": "Cm", "property": "effective masses", "method": {"name": "r²SCAN+U+rVV10 without spin–orbit coupling or phonons, as the bare bands' conductivity masses, averaged over each edge's carriers at 300 K", "program": "The DFT code and BoltzTraP2 26.3.1"}, "notes": ["The layers lie in the ab plane.", "A carrier's mass is the harmonic mean over directions.", "The distance to the next band is the least at one k-point, among the states within 0.1 eV of the edge.", "A density-of-states mass is that of one band with both spins which would hold as many carriers.", "The moments are held in their order, which a real crystal may have lost at 300 K. Another order, even of nearly the same energy, can halve or double a heavy mass.", "These masses can depend strongly on the U, and with the same U two codes differed by a quarter in one of our tests. Real carriers in such a crystal may hop as small polarons, which are left out.", "Coordinates of k are in the reciprocal axes of the conventional cell.", "The remaining notes are on the crystal's structure and ground state.", "In our tests on five chlorides and bromides, the gap in r²SCAN with a U was up to 1.5 eV too narrow.", "r²SCAN+U+rVV10 can choose the wrong magnetic order, or give one to a crystal that really has none.", "With a U, an order of the d orbitals can distort a crystal far more than it really does."], "caution": "Some of these results are doubtful; see the notes after them.", "structure": {"cell": {"a": 12.836, "b": 7.232, "c": 6.035, "beta": 90.45}, "sites": [["V", "2a", 0, 0, 0], ["V", "4b", 0.2437, 0.2354, 0.9947], ["S", "2a", 0.1618, 0, 0.7916], ["Br", "2a", 0.3262, 0, 0.2542], ["Br", "2a", 0.665, 0, 0.7679], ["Br", "2a", 0.8287, 0, 0.2455], ["Br", "4b", 0.0811, 0.2443, 0.2443], ["Br", "4b", 0.4122, 0.2524, 0.7685]], "relaxed_in": "r²SCAN+U+rVV10 (U = 1 eV on V)", "starting_structure": "a calculated one, made by putting other elements into a structure from the Materials Project or the Crystallography Open Database and relaxing it with the learned potential PET-OMat"}, "values": {"electron_mass_mₑ": 10, "electron_masses_by_direction_mₑ": {"along b": 7.7, "along a": 7.8, "along c": 25}, "electron_mass_within_layers_mₑ": 7.7, "electron_density_of_states_mass_mₑ": 6.4, "effective_density_of_conduction_states_at_300_K_per_cm3": 4.1e+20, "conduction_bottom_at": "zone-boundary point k = (0, 0, 0.5)", "distance_to_the_next_conduction_band_of_its_spin_eV": 0.03, "distance_to_the_conduction_bottom_of_the_other_spin_eV": 1.07, "hole_mass_mₑ": 4.9, "hole_masses_by_direction_mₑ": {"at 15° from [10−1]": 3.0, "at 25° from [101]": 5.1, "along b": 13}, "hole_mass_within_layers_mₑ": 5.6, "hole_density_of_states_mass_mₑ": 4.3, "effective_density_of_valence_states_at_300_K_per_cm3": 2.2e+20, "valence_top_at": "near k = (1, 0.27, 0)", "distance_to_the_next_valence_band_of_its_spin_eV": 0.01, "distance_to_the_valence_top_of_the_other_spin_eV": 0.57}, "ground_state": {"method": "r²SCAN+U+rVV10", "program": "dft", "energy_above_hull_meV_per_atom": 28, "magnetic_order": "ferromagnetic", "kind_of_order_is_decided_in_this_method": false}, "notes_on_the_results": {"notes": ["HSE06 puts the valence top at Γ, so the holes' masses may differ from these.", "The gap of these bands, 0.97 eV, is well under HSE06's, 2.10, but HSE06 can overstate the gaps of such compounds, so either may be the nearer.", "The remaining notes are on the crystal's structure and ground state.", "The crystal's relaxation began in space group P3m1 with 11 atoms in the primitive cell, and didn't keep that symmetry.", "The magnetic order is undecided, since an order that lay near or below parallel spins in rougher runs has no final run on this structure."], "on_the_method": {"known_error": "We have no test on magnets or on bands as narrow as its electrons' and holes', whose masses depend strongly on the functional and the U, and whose real carriers often hop as small polarons."}}, "run_times": {"this_property": ["r²SCAN+U+rVV10 single point with band energies, 6 runs (11 atoms, 144 k-points, spin-polarised): from 20 s (bands at 57 k-points) to 48 s (bands at 235 k-points) on 16 vCPUs, summing to 2.8 min.", "BoltzTraP2, band interpolation and Boltzmann transport (11 atoms, 8 bands, 541 irreducible k-points): 8 s on 4 vCPUs (Intel Xeon).", "Together these used 45 vCPU-minutes."]}}